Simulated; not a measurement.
{"formula": "Ta4Co2C", "space_group": "Fd-3m", "property": "magnetic ground state among collinear orders", "method": {"name": "r²SCAN", "program": "dft", "known_error": "On metals of V to Ni other than oxides and halides in our tests, it told rightly whether a magnet has a net moment or is an antiferromagnet in 82 of 96, made strong magnets' net moments 14% too large on average, and gave moments to 13 of 22 that have no magnetic order. Its competing phases and elements may have used one too. Put on one zero, their energies agreed within 0.13 meV per atom in nine of ten, but about one magnetic run in fifty ended in another state."}, "notes": ["The moments are spins alone, and a site's is that within a sphere whose radius is about 0.4 of its atom's shortest bond.", "A label such as Ta1 counts that element's sites, in the structure's order.", "The values with spin–orbit coupling rest on a further run, with no atom moved and the spins started along c. All the others leave it out.", "Moments that are too large can reverse the polarisation's sign, as they do in iron.", "r²SCAN puts the magnetic metals Cr, Fe and Co too low in energy beside many of their compounds, so one that has been made can seem unstable, most of all where that element is among its competing phases.", "In our tests r²SCAN made most magnetic metals' net moments too large, a few by over half. A weak moment can be several times too large, and even a large one may not be real."], "caution": "Some of these results are doubtful; see the notes after them.", "values": {"magnetic_order": "ferromagnetic", "kind_of_order_is_decided_in_this_method": true, "net_moment_μB_per_formula_unit": 3.29, "magnetisation_T": 0.39, "site_moments_μB": {"Ta1": -0.04, "Ta2": 0.12, "Co": 1.39}, "spin_polarisation_at_fermi_level_percent": -16, "with_spin_orbit": {"sizes_of_spin_moments_μB": {"Co": 1.38}, "net_spin_moment_μB_per_formula_unit": 3.24}, "without_it_on_the_same_k_points": {"sizes_of_spin_moments_μB": {"Co": 1.4}, "net_spin_moment_μB_per_formula_unit": 3.32}, "list_of_orders": [{"order": "parallel spins", "energy_meV_per_magnetic_atom": 0}, {"order": "spins opposed in none of the Co–Co pairs at 2.71 Å and half at 4.23 Å", "energy_meV_per_magnetic_atom": 43}, {"order": "spins opposed in half of the Co–Co pairs at 2.71 Å and 1/4 at 4.23 Å", "energy_meV_per_magnetic_atom": 48}, {"order": "spins opposed in 2/3 of the Co–Co pairs at 2.71 Å and 1/3 at 4.23 Å", "energy_meV_per_magnetic_atom": 55}]}, "structure": {"origin_choice": 2, "cell": {"a": 11.626}, "sites": [["Ta", "16c", 0, 0, 0], ["Ta", "48f", 0.4389, 0.125, 0.125], ["Co", "32e", 0.2074, 0.2074, 0.2074], ["C", "16d", 0.5, 0.5, 0.5]], "relaxed_in": "r²SCAN", "starting_structure": "a calculated one from the Materials Project"}, "ground_state": {"method": "r²SCAN", "program": "dft", "energy_above_hull_meV_per_atom": 22}, "notes_on_the_results": {"notes": ["By their coarse meshes of k-points, the list's energies can be several meV off.", "The polarisation is averaged over about 0.1 eV, and is negative since it favours the minority spin.", "This is the lowest state found from 11 collinear starts. The list's distances and energies, per Co, are from rougher runs with fewer k-points, on the structure relaxed from parallel spins. With the two compared states relaxed and with the full k-points, the best other state lies 28 meV per Co higher. The list leaves out further states, from +62 up."]}}